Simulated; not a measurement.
{"formula": "Ni4IrCu3", "space_group": "P2/c", "property": "Bader charges", "method": {"name": "r²SCAN, with Bader's analysis of the density", "program": "our DFT code", "known_error": "In our tests on over 100 crystals, our DFT code's and VASP's mean charges of an element differed by 0.01 e in the median, and by about 0.3 e at most, in perchlorates, where our DFT code's match a calculation with all the electrons."}, "notes": ["A Bader charge is not an oxidation state: in a salt it's usually smaller, and in an alloy it also counts how the atoms share the space.", "Our own script averages the atoms' charges, and gives any maximum of the density on a bond between two like atoms of a non-metal or metalloid to those atoms.", "Electrons between the atoms, as in an electride, count as an atom's unless the density has a maximum there.", "The values leave out spin–orbit coupling.", "The remaining notes are on the crystal's structure and ground state.", "r²SCAN can give a metal moments that are too large, or that the real one lacks, and can choose the wrong order."], "values": {"mean_charges_e": {"Ni": 0.06, "Ir": -0.6, "Cu": 0.11}, "mean_basin_volumes_Å3": {"Ni": 10.8, "Ir": 16.5, "Cu": 10.6}}, "structure": {"cell": {"a": 4.375, "b": 5.063, "c": 8.383, "beta": 100.18}, "sites": [["Ni", "2e", 0, 0.1303, 0.25], ["Ni", "2f", 0.5, 0.8803, 0.25], ["Ni", "4g", 0.2497, 0.118, 0.9969], ["Ir", "2e", 0, 0.6359, 0.25], ["Cu", "2f", 0.5, 0.3676, 0.25], ["Cu", "4g", 0.2542, 0.3728, 0.4996]], "relaxed_in": "r²SCAN", "starting_structure": "a calculated one from the Alexandria database"}, "ground_state": {"method": "r²SCAN", "program": "our DFT code", "energy_above_hull_meV_per_atom": 69, "magnetic_order": "ferromagnetic"}, "run_times": {"this_property": ["Our DFT code, r²SCAN single point with Bader charges (16 atoms, 528 k-points, spin-polarised): 4.0 min on 16 vCPUs (Intel Xeon)."]}}